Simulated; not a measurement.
{"what": "The passage of one Rh atom through monolayer 1H-MoSe₂ with one Mo vacancy.", "series": ["Metals through monolayer 1H-MoSe₂ with one Mo vacancy (the metal changes)", "Rh through openings in monolayer 1H-MoSe₂ (the opening changes)", "Rh through sheets with one metal vacancy (the sheet changes)"], "method": "Plane-wave PAW DFT in our DFT code, with a smooth cutoff about 450 eV, Gaussian smearing of 0.01 eV, a dipole correction and a search for lower electronic states at each minimum and top. Structures, and every value that names no other method, are from r²SCAN+rVV10 on Γ alone, at its own lattice constant. The values of HSE06+rVV10, rev-vdW-DF2, RPBE are single points at those structures, and not their own minima or saddles. HSE06's rVV10 has our DFT code's own fitted damping. RPBE has no dispersion. Each value under energies includes the change that r²SCAN+rVV10 gave on a Γ-centred 3×3 k-mesh. The periodic cell is neutral, with one guest, and the sheet free-standing, with no substrate, metal film or field. Energies are static, with no zero-point or thermal terms, and with collinear spin and no spin–orbit coupling.", "search": "The learned potential PET-MAD-S 1.6 proposed the structures: it dropped the atom on up to ten spots of each face (or of one, where they're alike) and put it at 16 random places in the sheet, all within 2.5 Å of the defect's middle. The minima and tops given here were then relaxed in r²SCAN+rVV10, with every atom free and the cell fixed, the tops by a climbing elastic band. The atom was also dropped into the widest channel, and straight over the potential's best landing, in r²SCAN+rVV10 itself. The path is the lowest over all those hops, which may be joined through copies by symmetry. Hops that looked far lower than the highest weren't climbed. No path was tried on which the atom stays behind in place of one of the sheet's, so a lower route may exist.", "lab_check": "The barriers are unchecked, as we found no measured one for a metal's passage through a known opening. Against related measurements, mostly on supported sheets or bulk crystals, r²SCAN+rVV10 missed two of our marks. Taking a top under the free atom's energy plus 0.3 eV as passable, it gave 4 of 5 reported outcomes (3 of them inferred with DFT's help), but not the only one that was blocked, Au at bilayer silica. For K on graphene it gave a binding 46% (0.46 eV) stronger, and a height just over 7% lower, than those on graphite, against marks of 25% and 7%. It met our marks on 6 bond lengths in graphene's holes (1.2% off on average; 4 are EXAFS fits of N-doped carbon powders) and on adatoms' sites and magnetism (5 of 6 right, but not Co's site).", "known_errors": "The search can miss a lower path or minimum. A second one, with other random starts and twice the effort, moved 5 of 58 random cases' barriers by over 0.1 eV: one down by 0.4 eV (53%), and four up by 8 to 14%. Another learned potential led DFT to a barrier over 0.1 eV lower in 2 of 27 (by 4 to 5%), and to such a deeper minimum in 1 of 28 (by 7% of its binding). Cells about twice as large moved 10 barriers by 0.05 eV on average (1.5% of their mean, but 45% of the smallest), and their binding energies by up to 7%, though the cases that depend most on the k-mesh weren't among them. In 4 cases VASP, on the same structures, differed by up to 0.02 eV in the barrier (at most 8%) and up to 0.13 eV in the binding energy (29% of that one).", "definitions": "A minimum counts if the guest has pulled none of the sheet's atoms from its place and lies within 3.3 Å of the defect's axis, or else only where no other was found. A landing is the lowest such one that an atom dropped from that side relaxed into, which can lie within the sheet, or at which the proposed paths stopped at over 2.2 Å from the middle on that side, if the way from there has the same top. A barrier is the path's top over that landing, so it leaves out the energy to get away again afterwards. The binding energy is the free atom's and the empty sheet's, less that of the deepest minimum that counts, which needn't lie on the path. A height is over the sheet's middle plane, as that lies about the atom. The solid metal is fcc Rh.", "empty_sheet": {"cell": "Mo26Se54", "unstrained_lattice_constant_A": 3.304, "faces_are_alike": true, "widest_straight_channel_radius_to_the_nuclei_A": 1.9, "cell_moment_muB": {"r²SCAN+rVV10": 4.0, "HSE06+rVV10": 4.0, "rev-vdW-DF2": 4.0, "RPBE": 4.0}, "highest_filled_and_lowest_empty_level_from_the_upper_vacuum_eV": {"r²SCAN+rVV10": [-5.33, -4.96], "HSE06+rVV10": [-5.62, -4.79]}, "about": "This is the lowest form that was found from starts near the plain cut. One whose atoms have hopped to other sites could be lower.", "largest_move_as_the_opening_relaxed_A": 0.11}, "free_atom_moment_muB": {"r²SCAN+rVV10": 3.0, "HSE06+rVV10": 3.0, "rev-vdW-DF2": 3.0, "RPBE": 3.0}, "outcome": "A trap lies on the path, out of which the atom has to climb about 4.1 eV in r²SCAN+rVV10, more than the barrier from above. In r²SCAN+rVV10 the opening holds the atom 6.2 eV more tightly than the perfect sheet does, so getting away costs more than passing.", "energies": {"barrier_from_above_eV": {"r²SCAN+rVV10": 0.32, "HSE06+rVV10": 0.43, "rev-vdW-DF2": 0.27, "RPBE": 0.33}, "binding_energy_eV": {"r²SCAN+rVV10": 8.9, "HSE06+rVV10": 8.93, "rev-vdW-DF2": 9.04, "RPBE": 7.79}, "top_over_the_free_atom_eV": {"r²SCAN+rVV10": -4.76, "HSE06+rVV10": -4.31, "rev-vdW-DF2": -5.03, "RPBE": -4.01}, "top_over_the_deepest_minimum_eV": {"r²SCAN+rVV10": 4.14, "HSE06+rVV10": 4.62, "rev-vdW-DF2": 4.01, "RPBE": 3.78}, "deepest_minimum_over_the_solid_metal_eV": {"r²SCAN+rVV10": -3.11}, "top_over_the_solid_metal_eV": {"r²SCAN+rVV10": 1.03}, "deepest_minimum_over_an_adatom_on_the_perfect_sheet_eV": {"r²SCAN+rVV10": -6.2, "HSE06+rVV10": -6.51, "rev-vdW-DF2": -6.03, "RPBE": -5.68}, "top_over_an_adatom_on_the_perfect_sheet_eV": {"r²SCAN+rVV10": -2.06, "HSE06+rVV10": -1.89, "rev-vdW-DF2": -2.02, "RPBE": -1.9}}, "agreement": {"barrier_from_above": "The 4 functionals span 0.16 eV (50% of r²SCAN+rVV10's value), and agree on the sign.", "binding_energy": "The 4 functionals span 1.25 eV (14% of r²SCAN+rVV10's value), and agree on the sign.", "top_over_the_free_atom": "The 4 functionals span 1.02 eV (21% of r²SCAN+rVV10's value), and agree on the sign."}, "landing_from_above": {"height_A": 2.5, "nearest_neighbours_A": {"Se": [2.28, 2.28, 2.28]}, "guest_hirshfeld_moment_muB": 0.05, "guest_bader_charge_e": 0.19, "largest_move_of_a_sheet_atom_A": 0.38, "cell_moment_muB": {"r²SCAN+rVV10": 3.0, "HSE06+rVV10": 3.0, "rev-vdW-DF2": 3.0, "RPBE": 3.0}, "highest_filled_and_lowest_empty_level_from_the_upper_vacuum_eV": {"r²SCAN+rVV10": [-5.05, -4.58], "HSE06+rVV10": [-5.34, -4.4]}}, "deepest_minimum": {"height_A": 0.0, "nearest_neighbours_A": {"Se": [2.44, 2.44, 2.5, 2.5, 2.52, 2.52], "Mo": [3.07]}, "guest_hirshfeld_moment_muB": 0.16, "guest_bader_charge_e": 0.2, "largest_move_of_a_sheet_atom_A": 0.17, "cell_moment_muB": {"r²SCAN+rVV10": 1.0, "HSE06+rVV10": 1.0, "rev-vdW-DF2": 1.0, "RPBE": 1.0}, "highest_filled_and_lowest_empty_level_from_the_upper_vacuum_eV": {"r²SCAN+rVV10": [-4.86, -4.37], "HSE06+rVV10": [-5.18, -4.2]}}, "top_of_the_path": {"height_A": 1.95, "nearest_neighbours_A": {"Se": [2.28, 2.28, 2.28]}, "guest_hirshfeld_moment_muB": 0.4, "guest_bader_charge_e": 0.14, "largest_move_of_a_sheet_atom_A": 0.55, "cell_moment_muB": {"r²SCAN+rVV10": 3.0, "HSE06+rVV10": 3.0, "rev-vdW-DF2": 3.0, "RPBE": 3.0}, "highest_filled_and_lowest_empty_level_from_the_upper_vacuum_eV": {"r²SCAN+rVV10": [-5.12, -4.74], "HSE06+rVV10": [-5.41, -4.62]}, "energy_of_bending_the_sheet_alone_eV": 0.75}, "path": {"about": "From above to below, in r²SCAN+rVV10, without the finer mesh. Energies count from the landing from above, and the images' include the smearing's entropy.", "steps": [{"minimum_eV": 0.0, "height_A": 2.5, "nearest_neighbours_A": {"Se": [2.28, 2.28, 2.28]}}, {"hop": "climbed", "top_eV": 0.29, "images_height_A": [2.5, 1.95, 1.37, 0.76, 0.31, 0.07, 0.0], "images_eV": [0.0, 0.29, -0.58, -2.22, -3.17, -3.68, -3.8], "images_cell_moment_muB": [3.0, 3.0, 3.0, 3.0, 1.0, 1.0, 1.0]}, {"minimum_eV": -3.8, "height_A": 0.0, "nearest_neighbours_A": {"Se": [2.44, 2.44, 2.5, 2.5, 2.52, 2.52], "Mo": [3.07]}}, {"hop": "a copy of another by symmetry", "top_eV": 0.29, "images_height_A": [-0.0, -0.07, -0.31, -0.76, -1.37, -1.95, -2.5], "images_eV": [-3.8, -3.68, -3.17, -2.22, -0.58, 0.29, 0.0], "images_cell_moment_muB": [1.0, 1.0, 1.0, 3.0, 3.0, 3.0, 3.0]}, {"minimum_eV": 0.0, "height_A": -2.5, "nearest_neighbours_A": {"Se": [2.28, 2.28, 2.28]}}], "crosses_this_far_from_the_axis_A": 0.3}, "structures": {"about": "Cartesian positions in Å, from r²SCAN+rVV10, of the guest and of 24 of the sheet's atoms about its way.", "cell": [[14.866, 8.583, 0.0], [-14.866, 8.583, 0.0], [0.0, 0.0, 17.0]], "empty": ["Mo 3.31 0.01 0.00", "Se 4.94 -0.96 1.66", "Se 4.94 -0.96 -1.66", "Se -3.25 1.88 1.64", "Se -3.25 1.88 -1.64", "Se 1.57 -0.91 1.59", "Se 1.57 -0.91 -1.59", "Mo -1.61 2.92 0.00", "Se 0.03 1.91 1.59", "Se 0.03 1.91 -1.59", "Mo 1.69 2.92 0.00", "Se 3.31 1.91 1.66", "Se 3.31 1.91 -1.66", "Mo -1.68 -2.93 0.00", "Se 0.00 -3.82 1.66", "Se 0.00 -3.82 -1.66", "Mo 1.65 -2.88 0.00", "Se 3.30 -3.80 1.66", "Se 3.30 -3.80 -1.66", "Se -4.98 -0.98 1.67", "Se -4.98 -0.98 -1.67", "Mo -3.33 -0.07 0.00", "Se -1.64 -0.98 1.59", "Se -1.64 -0.98 -1.59"], "landing_from_above": ["Rh 0.00 0.00 2.60", "Mo 3.36 0.01 0.02", "Se 5.01 -0.96 1.67", "Se 4.95 -0.96 -1.67", "Se -3.33 1.92 1.67", "Se -3.29 1.90 -1.65", "Se 1.85 -1.07 1.80", "Se 1.59 -0.92 -1.49", "Mo -1.69 2.90 0.02", "Se 0.00 2.14 1.80", "Se 0.00 1.84 -1.49", "Mo 1.69 2.90 0.02", "Se 3.33 1.92 1.67", "Se 3.29 1.90 -1.65", "Mo -1.67 -2.91 0.02", "Se 0.00 -3.84 1.67", "Se 0.00 -3.79 -1.65", "Mo 1.67 -2.91 0.02", "Se 3.34 -3.86 1.67", "Se 3.31 -3.81 -1.67", "Se -5.01 -0.96 1.67", "Se -4.95 -0.96 -1.67", "Mo -3.36 0.01 0.02", "Se -1.85 -1.07 1.80", "Se -1.59 -0.92 -1.49"], "deepest_minimum": ["Rh -0.06 0.28 0.00", "Mo 3.34 -0.01 0.00", "Se 4.94 -0.97 1.68", "Se 4.94 -0.97 -1.68", "Se -3.29 1.90 1.65", "Se -3.29 1.90 -1.65", "Se 1.53 -0.92 1.54", "Se 1.53 -0.92 -1.55", "Mo -1.65 2.91 0.00", "Se 0.01 2.04 1.69", "Se 0.01 2.04 -1.69", "Mo 1.66 2.93 0.00", "Se 3.29 1.91 1.65", "Se 3.29 1.91 -1.65", "Mo -1.63 -3.00 0.00", "Se 0.00 -3.89 1.68", "Se 0.00 -3.89 -1.68", "Mo 1.62 -2.98 0.00", "Se 3.30 -3.82 1.68", "Se 3.30 -3.82 -1.68", "Se -4.94 -0.97 1.67", "Se -4.94 -0.97 -1.67", "Mo -3.32 -0.02 0.00", "Se -1.56 -0.96 1.57", "Se -1.56 -0.96 -1.57"], "top_of_the_path": ["Rh 0.00 0.00 2.10", "Mo 3.35 -0.02 0.05", "Se 5.05 -0.97 1.66", "Se 4.95 -0.95 -1.66", "Se -3.33 1.92 1.68", "Se -3.26 1.88 -1.62", "Se 1.97 -1.14 1.91", "Se 1.61 -0.93 -1.48", "Mo -1.66 2.91 0.05", "Se 0.00 2.27 1.90", "Se 0.00 1.85 -1.48", "Mo 1.66 2.91 0.05", "Se 3.33 1.93 1.68", "Se 3.26 1.88 -1.62", "Mo -1.69 -2.90 0.05", "Se 0.00 -3.85 1.68", "Se 0.00 -3.77 -1.62", "Mo 1.69 -2.90 0.05", "Se 3.37 -3.88 1.66", "Se 3.30 -3.81 -1.66", "Se -5.05 -0.97 1.66", "Se -4.95 -0.95 -1.65", "Mo -3.35 -0.02 0.05", "Se -1.97 -1.14 1.91", "Se -1.60 -0.93 -1.48"]}, "run_times": ["relaxation with r²SCAN+rVV10 in our DFT code (3 atoms): 7 s on 8 vCPUs (AMD EPYC).", "starting structures, relaxed by the learned potential PET-MAD-S 1.6 (80 atoms): 45 s on 4 vCPUs (AMD EPYC).", "r²SCAN+rVV10 relaxations in our DFT code, with searches for lower electronic states, 26 runs (80 to 81 atoms): 198 to 1,375 s each on 16 vCPUs (AMD EPYC, Intel Xeon).", "a search for resting places and paths, by the learned potential PET-MAD-S 1.6 (81 atoms): 111 s on 8 vCPUs (Intel Xeon).", "r²SCAN+rVV10 climbing elastic band in our DFT code, with a search for lower electronic states at its top (81 atoms): 2,208 s on 16 vCPUs (AMD EPYC).", "single points in our DFT code, with searches for lower electronic states, by r²SCAN+rVV10, rev-vdW-DF2, RPBE, 5 runs (1 to 81 atoms): 60 to 2,158 s each on 16 vCPUs (AMD EPYC, Intel Xeon).", "HSE06+rVV10 single point in our DFT code, started from r²SCAN+rVV10's, with searches for lower electronic states, 5 runs (1 to 81 atoms): 14 to 118 s each on one H200.", "single points in our DFT code, with searches for lower electronic states, by r²SCAN+rVV10 (80 atoms): 979 s on 16 vCPUs (AMD EPYC).", "r²SCAN+rVV10 relaxation of the solid metal in our DFT code (1 atoms): 10 s on 8 vCPUs (AMD EPYC)."]}